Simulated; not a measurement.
{"series": "Core levels after adsorption of compounds of In on hydroxylated α-Al₂O₃(0001), with 15.3 bridging OH per nm²", "what_changes": "the ligands", "about": "These values are gathered from the members' own records, and the series may have further members that aren't given here. A pair of members is compared in the methods that have both. The methods disagree on it if two put it in opposite orders, each by more than any stated margin, and it's otherwise too close to tell if one is within that margin. Signs are counted likewise. A percentage is null where the mean size is within the margin. Agreement between methods doesn't show that they're right.", "quantities": [{"quantity": "In 3d5/2 binding energy from the clean face's vacuum level, in eV", "methods_and_checks": ["Plane-wave PAW DFT in VASP 6.6.1, as the difference of total energies with and without a core hole, corrected on a surface for the hole's periodic images. Each functional takes the same structure, which r²SCAN+rVV10 in our DFT code relaxed, mostly from a learned potential's proposal. Each element's binding energies are tied to one measured line, so the functionals' agreement on their size shows little, and it's their changes between members that test them. The runs have a frozen core, and on our test molecules r²SCAN's 2p shifts of Al, Si, P and S were on average 6 to 7% larger than all-electron PySCF's, by up to 0.6 eV, and some metals' were off by as large a share or more. A small shift whose initial- and final-state parts nearly cancel can be off by a larger one. A member with unlike atoms of an element gives the sort that its note names. Unless the quantity names an element, that atom can be of another element from one member to the next, as the one that binds comes first. Outside metals each face has its own zero, its vacuum level, so a change of binding energy between faces includes that of their potentials, and spectra wouldn't show it as it stands. Members can differ in their site and coverage, and their own records have the known errors."], "members": [{"member": "InCl3", "note": "3d5/2 of In in InCl3, bonded to 3 Cl, and to 2 O of the surface; its own record has a doubt; its sort is unchecked against measurements", "r²SCAN": 449.37, "HSE06": 449.37, "PBEsol": 449.2}, {"member": "InI3", "note": "3d5/2 of In in InI3, bonded to 3 I, and to 3 O of the surface; its sort is unchecked against measurements", "r²SCAN": 449.19, "HSE06": 449.19, "PBEsol": 449.02}, {"member": "InMe3", "note": "3d5/2 of In in InMe3, bonded to 3 C, and to O of the surface; its sort is unchecked against measurements", "r²SCAN": 448.46, "HSE06": 448.45, "PBEsol": 448.44}, {"member": "InEt3", "note": "3d5/2 of In in InEt3, bonded to 3 C, and to O of the surface; its sort is unchecked against measurements", "r²SCAN": 448.19, "HSE06": 448.19, "PBEsol": 448.16}, {"member": "In(NMe2)3", "note": "3d5/2 of In in In(NMe2)3, bonded to 3 N, and to O of the surface; its sort is unchecked against measurements", "r²SCAN": 449.1, "HSE06": 449.16, "PBEsol": 449.02}, {"member": "In(acac)3", "note": "3d5/2 of In in In(acac)3, bonded to 6 O, and to O of the surface; its sort is unchecked against measurements", "r²SCAN": 449.52, "HSE06": 449.59, "PBEsol": 449.34}], "agreement": {"margin": 0.1, "all methods": {"on_each_member's_sign": {"agree": 6, "disagree": 0}, "on_each_pair's_order": {"agree": 14, "disagree": 0, "too_close_to_tell": 1}}, "HSE06 against r²SCAN": {"on_each_member's_sign": {"agree": 6, "disagree": 0}, "on_each_pair's_order": {"agree": 14, "disagree": 0, "too_close_to_tell": 1}, "mean_difference": 0.02, "mean_absolute_difference_as_percent_of_the_mean_size": 0.0, "mean_absolute_difference_in_changes_between_members_as_percent_of_their_mean_size": 6.1}, "PBEsol against r²SCAN": {"on_each_member's_sign": {"agree": 6, "disagree": 0}, "on_each_pair's_order": {"agree": 14, "disagree": 0, "too_close_to_tell": 1}, "mean_difference": -0.108, "mean_absolute_difference_as_percent_of_the_mean_size": 0.0, "mean_absolute_difference_in_changes_between_members_as_percent_of_their_mean_size": 13.8}}}, {"quantity": "shift of the named atom's line from the free molecule's, in eV", "methods_and_checks": ["Plane-wave PAW DFT in VASP 6.6.1, as the difference of total energies with and without a core hole, corrected on a surface for the hole's periodic images. Each functional takes the same structure, which r²SCAN+rVV10 in our DFT code relaxed, mostly from a learned potential's proposal. Each element's binding energies are tied to one measured line, so the functionals' agreement on their size shows little, and it's their changes between members that test them. The runs have a frozen core, and on our test molecules r²SCAN's 2p shifts of Al, Si, P and S were on average 6 to 7% larger than all-electron PySCF's, by up to 0.6 eV, and some metals' were off by as large a share or more. A small shift whose initial- and final-state parts nearly cancel can be off by a larger one. A member with unlike atoms of an element gives the sort that its note names. Unless the quantity names an element, that atom can be of another element from one member to the next, as the one that binds comes first. Outside metals each face has its own zero, its vacuum level, so a change of binding energy between faces includes that of their potentials, and spectra wouldn't show it as it stands. Members can differ in their site and coverage, and their own records have the known errors."], "members": [{"member": "InCl3", "note": "3d5/2 of In in InCl3, bonded to 3 Cl, and to 2 O of the surface; counted from free InCl3's In bonded to 3 Cl; its own record has a doubt; its sort is unchecked against measurements", "r²SCAN": -3.93, "HSE06": -3.96, "PBEsol": -3.96}, {"member": "InI3", "note": "3d5/2 of In in InI3, bonded to 3 I, and to 3 O of the surface; counted from free InI3's In bonded to 3 I; its sort is unchecked against measurements", "r²SCAN": -3.23, "HSE06": -3.28, "PBEsol": -3.26}, {"member": "InMe3", "note": "3d5/2 of In in InMe3, bonded to 3 C, and to O of the surface; counted from free InMe3's In bonded to 3 C; its sort is unchecked against measurements", "r²SCAN": -2.03, "HSE06": -2.04, "PBEsol": -2.06}, {"member": "InEt3", "note": "3d5/2 of In in InEt3, bonded to 3 C, and to O of the surface; counted from free InEt3's In bonded to 3 C; its sort is unchecked against measurements", "r²SCAN": -1.94, "HSE06": -1.94, "PBEsol": -1.96}, {"member": "In(NMe2)3", "note": "3d5/2 of In in In(NMe2)3, bonded to 3 N, and to O of the surface; counted from free In(NMe2)3's In bonded to 3 N; its sort is unchecked against measurements", "r²SCAN": -1.0, "HSE06": -1.06, "PBEsol": -1.04}, {"member": "In(acac)3", "note": "3d5/2 of In in In(acac)3, bonded to 6 O, and to O of the surface; counted from free In(acac)3's In bonded to 6 O; its sort is unchecked against measurements", "r²SCAN": -0.25, "HSE06": -0.26, "PBEsol": -0.38}], "agreement": {"margin": 0.1, "all methods": {"on_each_member's_sign": {"agree": 6, "disagree": 0}, "on_each_pair's_order": {"agree": 14, "disagree": 0, "too_close_to_tell": 1}}, "HSE06 against r²SCAN": {"on_each_member's_sign": {"agree": 6, "disagree": 0}, "on_each_pair's_order": {"agree": 14, "disagree": 0, "too_close_to_tell": 1}, "mean_difference": -0.0267, "mean_absolute_difference_as_percent_of_the_mean_size": 1.3, "mean_absolute_difference_in_changes_between_members_as_percent_of_their_mean_size": 1.7}, "PBEsol against r²SCAN": {"on_each_member's_sign": {"agree": 6, "disagree": 0}, "on_each_pair's_order": {"agree": 14, "disagree": 0, "too_close_to_tell": 1}, "mean_difference": -0.0467, "mean_absolute_difference_as_percent_of_the_mean_size": 2.3, "mean_absolute_difference_in_changes_between_members_as_percent_of_their_mean_size": 2.3}}}, {"quantity": "shift from the substrate's own line, of a surface atom that the species has changed, in eV", "methods_and_checks": ["Plane-wave PAW DFT in VASP 6.6.1, as the difference of total energies with and without a core hole, corrected on a surface for the hole's periodic images. Each functional takes the same structure, which r²SCAN+rVV10 in our DFT code relaxed, mostly from a learned potential's proposal. Each element's binding energies are tied to one measured line, so the functionals' agreement on their size shows little, and it's their changes between members that test them. The runs have a frozen core, and on our test molecules r²SCAN's 2p shifts of Al, Si, P and S were on average 6 to 7% larger than all-electron PySCF's, by up to 0.6 eV, and some metals' were off by as large a share or more. A small shift whose initial- and final-state parts nearly cancel can be off by a larger one. A member with unlike atoms of an element gives the sort that its note names. Unless the quantity names an element, that atom can be of another element from one member to the next, as the one that binds comes first. Outside metals each face has its own zero, its vacuum level, so a change of binding energy between faces includes that of their potentials, and spectra wouldn't show it as it stands. Members can differ in their site and coverage, and their own records have the known errors."], "members": [{"member": "InCl3", "note": "1s of surface O bonded to H and 2 Al, and to In of the species; its own record has a doubt; its sort is unchecked against measurements", "r²SCAN": 1.73, "HSE06": 1.74, "PBEsol": 1.58}, {"member": "InI3", "note": "1s of surface O bonded to H and 2 Al, and to In of the species; its sort is unchecked against measurements", "r²SCAN": 1.57, "HSE06": 1.59, "PBEsol": 1.43}, {"member": "InMe3", "note": "1s of surface O bonded to H and 2 Al, and to In of the species; its sort is unchecked against measurements", "r²SCAN": 1.65, "HSE06": 1.67, "PBEsol": 1.52}, {"member": "InEt3", "note": "1s of surface O bonded to H and 2 Al, and to In of the species; its sort is unchecked against measurements", "r²SCAN": 1.56, "HSE06": 1.59, "PBEsol": 1.44}, {"member": "In(NMe2)3", "note": "1s of surface O bonded to H and 2 Al, and to In of the species; its sort is unchecked against measurements", "r²SCAN": 1.87, "HSE06": 1.9, "PBEsol": 1.74}, {"member": "In(acac)3", "note": "1s of surface O bonded to H and 2 Al, and to In of the species; its sort is unchecked against measurements", "r²SCAN": 1.87, "HSE06": 1.91, "PBEsol": 1.73}], "agreement": {"margin": 0.1, "all methods": {"on_each_member's_sign": {"agree": 6, "disagree": 0}, "on_each_pair's_order": {"agree": 10, "disagree": 0, "too_close_to_tell": 5}}, "HSE06 against r²SCAN": {"on_each_member's_sign": {"agree": 6, "disagree": 0}, "on_each_pair's_order": {"agree": 10, "disagree": 0, "too_close_to_tell": 5}, "mean_difference": 0.025, "mean_absolute_difference_as_percent_of_the_mean_size": 1.5, "mean_absolute_difference_in_changes_between_members_as_percent_of_their_mean_size": 7.5}, "PBEsol against r²SCAN": {"on_each_member's_sign": {"agree": 6, "disagree": 0}, "on_each_pair's_order": {"agree": 10, "disagree": 0, "too_close_to_tell": 5}, "mean_difference": -0.135, "mean_absolute_difference_as_percent_of_the_mean_size": 7.9, "mean_absolute_difference_in_changes_between_members_as_percent_of_their_mean_size": 7.5}}}, {"quantity": "C 1s binding energy from the clean face's vacuum level, in eV", "methods_and_checks": ["Plane-wave PAW DFT in VASP 6.6.1, as the difference of total energies with and without a core hole, corrected on a surface for the hole's periodic images. Each functional takes the same structure, which r²SCAN+rVV10 in our DFT code relaxed, mostly from a learned potential's proposal. Each element's binding energies are tied to one measured line, so the functionals' agreement on their size shows little, and it's their changes between members that test them. The runs have a frozen core, and on our test molecules r²SCAN's 2p shifts of Al, Si, P and S were on average 6 to 7% larger than all-electron PySCF's, by up to 0.6 eV, and some metals' were off by as large a share or more. A small shift whose initial- and final-state parts nearly cancel can be off by a larger one. A member with unlike atoms of an element gives the sort that its note names. Unless the quantity names an element, that atom can be of another element from one member to the next, as the one that binds comes first. Outside metals each face has its own zero, its vacuum level, so a change of binding energy between faces includes that of their potentials, and spectra wouldn't show it as it stands. Members can differ in their site and coverage, and their own records have the known errors."], "members": [{"member": "InMe3", "note": "1s of C in InMe3, bonded to 3 H and In; its sort is unchecked against measurements", "r²SCAN": 287.93, "HSE06": 287.95, "PBEsol": 288.04}, {"member": "InEt3", "note": "1s of C in InEt3, bonded to 2 H, C and In; its sort is unchecked against measurements", "r²SCAN": 287.9, "HSE06": 287.94, "PBEsol": 288.04}, {"member": "In(NMe2)3", "note": "1s of C in In(NMe2)3, bonded to 3 H and N; its sort is unchecked against measurements", "r²SCAN": 289.96, "HSE06": 289.98, "PBEsol": 289.93}, {"member": "In(acac)3", "note": "1s of C in In(acac)3, bonded to O and 2 C; its own record has a doubt; its sort is unchecked against measurements. Its energy was slow to settle, probably as electrons drifted into a level that the hole pulls down, so every functional's value may include some or all of that transfer.", "HSE06": 291.57, "PBEsol": 291.3}]}]}